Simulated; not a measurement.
{"material": "a (001) superlattice of rutile TiO₂ and GeO₂, with 1 and 3 planes of cations in turn, stress-free", "wanted": "its energy against competing phases", "series": ["a (001) superlattice of rutile TiO₂ and another oxide, with 1 and 3 planes of cations in turn, stress-free: that oxide changes", "a (hkl) superlattice of rutile TiO₂ and GeO₂, with 1 and 3 planes of cations in turn, stress-free: the layers' plane changes", "a (001) superlattice of rutile TiO₂ and GeO₂, stress-free: the number of planes of each changes"], "method": "Plane-wave PAW DFT in VASP 6.6.1 (a patched build, r10), at 0 K and without spin, in a neutral periodic cell, TiGe₃O₈. It has a cutoff of 600 eV, mostly the GW potentials, a correction for Pulay stress, and 24 k-points, moved a quarter of a step off Γ. The learned potential PET-MAD searched for distortions from 34 shaken starts, and PBEsol relaxed its lowest minimum. Each functional relaxed the atoms and the lattice itself, and went on downhill wherever a vibration at Γ was unstable, alone or with a strain, whose stiffness was taken from the learned potential. So only distortions with this cell's period were tried. Each other phase has its own search and relaxations, in a cell and on a k-mesh of its own. HSE06's energies are for the r²SCAN+rVV10 structures, as PBEsol's on a fine k-mesh plus the hybrid's change from it on a coarse one.", "definitions": "A formula unit is that of the undoped host, TiO₂, with its share of any added or missing atoms. Energies have no zero-point or thermal part, and no surfaces. A cell's framework is the bonds of the cations on Ti's sites, up to 1.3 times each one's mean length. The cell counts as its phase while it keeps most of the ideal framework's bonds, gains few others, and keeps roughly its shape, so it may be tilted, distorted, or rebuilt around a dopant. Coordinations are Hoppe's effective ones. Other compounds of these elements, which weren't tried, may lie lower.", "known_errors": ["Against measurements, where the first method is judged by marks that were set beforehand.", "The enthalpy from undoped rutile to anatase, brookite and α-PbO₂-type TiO₂, in r²SCAN+rVV10, PBEsol, the LDA and HSE06: 3 changes are off by 169%, 287%, 240% and 305% of their mean size (mark 50%); the sign is right in 0, 0, 0 and 0 of 3 (mark 100%). That misses.", "No superlattice has a check against measurements.", "No energy of splitting has a check against measurements.", "In four cases, finer k-meshes moved these energies by up to 1.5 meV per formula unit (6% of that difference), and HSE06's by up to 4 meV (1% of that one).", "The learned potential slightly favours polar forms. Of the first 135 cells that were searched again from another seed, two ended lower, by 1 and 4 meV per formula unit. "], "a_formula_unit_could_split_into": {"rutile TiO₂": 0.25, "rutile GeO₂": 0.75}, "its energy over the compounds into which it could split, in meV per formula unit": {"r²SCAN+rVV10": 76.8, "PBEsol": 72.7, "LDA": 78.4, "HSE06": 77.0, "methods_agree_on_the_sign": "yes"}, "each_phase_in_r²SCAN+rVV10": {"rutile": {"space_group": "Cmmm", "a_b_c_A": [4.45, 4.45, 2.9], "volume_per_formula_unit_A3": 28.71, "mean_bond_A_and_coordination": {"Ti": [1.94, 6.0], "Ge": [1.894, 6.0]}, "framework's_bonds": {"ideal": 24, "lost": 0, "new": 0}, "largest_shift_from_an_ideal_site_A": 0.04, "HSE06_gap_eV": 3.52}, "rutile TiO₂": {"space_group": "P4_2/mnm", "a_b_c_A": [4.584, 4.584, 2.951], "volume_per_formula_unit_A3": 31.0, "mean_bond_A_and_coordination": {"Ti": [1.954, 6.0]}, "framework's_bonds": {"ideal": 48, "lost": 0, "new": 0}, "largest_shift_from_an_ideal_site_A": 0.0, "HSE06_gap_eV": 3.4}, "rutile GeO₂": {"space_group": "P4_2/mnm", "a_b_c_A": [4.404, 4.404, 2.875], "volume_per_formula_unit_A3": 27.87, "mean_bond_A_and_coordination": {"Ge": [1.887, 6.0]}, "framework's_bonds": {"ideal": 48, "lost": 0, "new": 0}, "largest_shift_from_an_ideal_site_A": 0.0, "HSE06_gap_eV": 3.77}}, "run_times": ["a search with the learned potential PET-MAD, 3 runs (12 to 24 atoms): 38 to 63 s each on 16 vCPUs (AMD EPYC).", "PBEsol relaxation in VASP, 8 runs (12 to 24 atoms): 84 to 577 s each on 16 vCPUs (AMD EPYC, Intel Xeon).", "PBEsol forces on displaced atoms in VASP, 10 runs (12 to 24 atoms): 512 to 931 s each on 16 vCPUs (AMD EPYC, Intel Xeon).", "r²SCAN+rVV10 relaxation in VASP, 5 runs (12 to 24 atoms): 650 to 1,492 s each on 16 vCPUs (AMD EPYC, Intel Xeon).", "PBEsol permittivity and Born charges by perturbation theory in VASP, 4 runs (12 to 24 atoms): 257 to 1,226 s each on 16 vCPUs (AMD EPYC).", "r²SCAN+rVV10 forces on displaced atoms in VASP, 5 runs (12 to 24 atoms): 676 to 1,007 s each on 16 vCPUs (AMD EPYC, Intel Xeon).", "r²SCAN+rVV10 forces on a crystal that slides across the grid in VASP, 3 runs (12 to 24 atoms): 154 to 267 s each on 16 vCPUs (AMD EPYC, Intel Xeon).", "r²SCAN+rVV10 relaxation under constant forces in VASP (12 atoms): 296 s on 16 vCPUs (AMD EPYC).", "r²SCAN+rVV10 levels on a fine mesh in VASP (12 atoms): 233 s on 16 vCPUs (AMD EPYC).", "PBEsol relaxation under constant forces in VASP (12 atoms): 63 s on 16 vCPUs (AMD EPYC).", "PBEsol levels on a fine mesh in VASP, 4 runs (12 to 24 atoms): 115 to 414 s each on 16 vCPUs (AMD EPYC, Intel Xeon).", "LDA relaxation in VASP, 3 runs (12 to 24 atoms): 121 to 877 s each on 16 vCPUs (AMD EPYC).", "LDA forces on displaced atoms in VASP, 4 runs (12 to 24 atoms): 80 to 407 s each on 16 vCPUs (AMD EPYC, Intel Xeon).", "LDA permittivity and Born charges by perturbation theory in VASP (12 atoms): 231 s on 16 vCPUs (AMD EPYC).", "LDA relaxation under constant forces in VASP (12 atoms): 67 s on 16 vCPUs (AMD EPYC).", "LDA levels on a fine mesh in VASP (12 atoms): 167 s on 16 vCPUs (AMD EPYC).", "HSE06 single point in VASP, 3 runs (12 to 24 atoms): 320 to 667 s each on 32 vCPUs (AMD EPYC, Intel Xeon).", "dielectric-dependent hybrid single point in VASP (12 atoms): 342 s on 32 vCPUs (AMD EPYC)."]}